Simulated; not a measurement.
{"material": "amorphous In₃₈Zn₃₅Ga₂₇ oxide", "family": "amorphous oxide semiconductors", "design": {"base": "Zn", "second": "In", "second_percent": 38, "third": "Ga", "third_percent": 27, "fourth": null, "fourth_percent": 0}, "nominal_atomic_percent": {"Ga": 11.61, "In": 16.34, "O": 56.99, "Zn": 15.05}, "method": "One cell of this glass, which learned potentials quenched from the melt and DFT then relaxed. One cell's values scatter about the glass's. Springs kept the hot anions from pairing. So fast a quench leaves more disorder than a real glass has, and the composition may really crystallise or unmix. VASP then calculated the cells in r²SCAN+rVV10 at one k-point, without spin. A cell counts as relaxed if no force is over 0.15 eV/Å. A learned potential proposes how the ions follow a strain or a field, and directions in which it slides are pinned. That can leave one cell's modulus a fifth too high. The moduli are Voigt's averages, an upper bound. Neighbours are counted within 1.32 times the cation's usual distance to its three nearest anions, and their means are over the cations. The mean bond length averages each kind of bond's median. The formation energy is from the elements' crystals and molecules, whose runs had their own cutoff and k-meshes, with no correction. The electrons' responses are plain r²SCAN's. The spectrum is of independent electrons on a finer mesh, with the empty bands raised by HSE06's shift. Tauc's line is fitted where α is 30,000 to 200,000 per cm, and no gap is given where it ends well below the cells' lowest transitions. The index is at 633 nm, from ε∞ in a finite field, with that spectrum's dispersion.", "check_against_measurements": {"summary": "Against measurements on dense films and bulk glasses of oxides and oxynitrides, this method's mean error, and its root-mean-square error in a change, were: density 1% low and 5% (45 cases); Young's modulus 18% low and 21% (29 cases); index 1% high and 3% (34 cases); dielectric constant κ 3% low and 37% (76 cases); Tauc gap 13% low and 23% (31 cases, and 1 with no value). Over amorphous materials of all sorts, they were 1% high and 2% for 50 bond lengths, and 1% high and 13% for 53 coordination numbers. No formation energy or thermal conductivity was compared.", "properties": {"density": {"bar": "met", "least_change_taken_as_resolved": "12%"}, "Young's modulus": {"bar": "missed, with an error in a change of 21% (23% among films), against a bar of 11% and 64% for predicting no change", "least_change_taken_as_resolved": "26%"}, "refractive index": {"bar": "missed, with an error in a change of 4.1% among films, against a bar of 3.5% and 19% for predicting no change", "least_change_taken_as_resolved": "7%"}, "dielectric constant κ": {"bar": "missed, with an error in a change of 37% (45% among films), against a bar of 15% and 90% for predicting no change", "least_change_taken_as_resolved": "57%"}, "mean bond length": {"bar": "missed, with an error in a change of 2.7% among films, against a bar of 2% and 22% for predicting no change", "least_change_taken_as_resolved": "4%"}, "mean coordination number": {"bar": "missed, with an error in a change of 13% (15% among films), against a bar of 10% and 69% for predicting no change", "least_change_taken_as_resolved": "17%"}}}, "atoms_in_the_cell": {"Ga": 11, "In": 17, "O": 57, "Zn": 15}, "density_g_per_cm3": 5.927, "youngs_modulus_gpa": 97.925, "mean_coordination": 4.744, "mean_bond_length_angstrom": 2.028, "formation_energy_ev_per_atom": -1.745, "bulk_modulus_gpa": 97.389, "shear_modulus_gpa": 36.747, "failures": [], "structure_from_the_learned_potential": {"cubic_cell_side_angstrom": 10.93, "positions_angstrom": {"Ga": [[1.451, 2.716, 2.103], [10.701, 4.215, 4.018], [2.471, 6.787, 9.674], [10.694, 8.859, 10.502], [7.822, 7.738, 4.097], [7.865, 4.638, 3.612], [7.522, 3.842, 9.193], [9.042, 2.324, 6.124], [9.722, 6.618, 6.121], [2.743, 3.299, 5.065], [3.814, 1.855, 7.42]], "In": [[2.194, 9.21, 4.436], [10.494, 6.944, 2.557], [9.813, 1.297, 9.108], [5.394, 9.5, 4.149], [5.064, 1.079, 10.007], [0.637, 8.956, 7.53], [2.133, 3.718, 10.038], [5.622, 2.52, 4.789], [10.525, 0.034, 1.795], [3.978, 8.08, 6.969], [5.843, 3.601, 1.108], [4.027, 0.816, 2.445], [9.42, 3.458, 0.947], [7.557, 0.539, 0.852], [2.962, 5.835, 2.066], [1.87, 0.506, 10.237], [9.976, 6.231, 9.607]], "O": [[10.667, 2.508, 7.074], [5.938, 7.583, 3.512], [8.474, 2.015, 10.632], [1.181, 8.097, 9.292], [8.541, 0.113, 2.542], [3.637, 9.69, 2.807], [10.467, 7.272, 0.526], [4.086, 7.793, 8.953], [0.768, 10.269, 3.297], [1.032, 5.358, 9.357], [9.917, 8.431, 6.365], [9.461, 0.497, 5.508], [2.21, 4.125, 1.158], [9.484, 10.38, 10.877], [3.733, 10.46, 10.574], [6.354, 4.512, 4.665], [2.955, 7.211, 0.499], [3.631, 5.228, 9.272], [3.882, 2.585, 3.687], [8.333, 10.808, 8.167], [6.717, 5.316, 8.371], [9.11, 3.664, 4.732], [10.423, 4.826, 2.302], [1.031, 9.877, 0.535], [10.651, 2.113, 1.936], [7.326, 9.37, 5.078], [0.565, 10.917, 8.551], [6.086, 7.446, 10.861], [8.755, 4.708, 10.327], [9.431, 8.239, 9.173], [3.185, 5.252, 4.097], [5.552, 1.512, 1.134], [8.219, 2.642, 7.952], [2.401, 1.367, 1.321], [9.94, 5.569, 7.571], [1.239, 3.15, 3.939], [2.564, 1.7, 6.126], [10.881, 5.924, 4.788], [8.019, 6.482, 5.477], [9.48, 8.412, 3.594], [1.698, 7.478, 2.987], [5.167, 0.718, 7.92], [3.989, 9.56, 5.613], [7.265, 1.716, 5.681], [1.04, 10.17, 5.911], [2.098, 4.513, 6.455], [2.02, 7.709, 6.267], [5.773, 0.564, 3.721], [6.499, 10.323, 10.395], [7.631, 3.463, 2.184], [8.054, 6.275, 2.743], [5.08, 5.306, 1.928], [5.959, 3.181, 10.012], [3.203, 2.067, 9.205], [4.6, 3.291, 6.518], [4.848, 6.322, 6.284], [0.539, 2.289, 10.128]], "Zn": [[6.691, 5.544, 6.509], [2.358, 8.826, 1.479], [8.549, 9.822, 6.566], [8.035, 9.453, 9.616], [5.007, 5.914, 4.256], [1.874, 6.128, 5.222], [7.818, 0.362, 4.267], [5.437, 6.22, 9.52], [6.961, 1.133, 7.571], [0.843, 0.986, 6.623], [0.462, 4.308, 7.5], [6.432, 6.777, 1.649], [10.363, 9.865, 4.647], [3.873, 4.921, 7.344], [4.896, 8.926, 10.484]]}}, "structure_relaxed_by_dft": {"cubic_cell_side_angstrom": 10.892, "positions_angstrom": {"Ga": [[1.432, 2.711, 2.094], [10.686, 4.198, 4.021], [2.463, 6.757, 9.637], [10.635, 8.837, 10.449], [7.82, 7.724, 4.079], [7.86, 4.621, 3.593], [7.474, 3.801, 9.189], [9.015, 2.331, 6.123], [9.696, 6.581, 6.117], [2.772, 3.312, 5.041], [3.779, 1.82, 7.361]], "In": [[2.204, 9.181, 4.407], [10.471, 6.915, 2.548], [9.758, 1.28, 9.088], [5.4, 9.471, 4.104], [5.019, 1.063, 9.968], [0.663, 8.934, 7.499], [2.125, 3.7, 10.005], [5.629, 2.51, 4.731], [10.472, 0.017, 1.799], [4.001, 8.07, 6.939], [5.78, 3.58, 1.132], [3.987, 0.814, 2.442], [9.394, 3.444, 0.935], [7.499, 0.57, 0.878], [2.955, 5.831, 2.067], [1.836, 0.51, 10.196], [9.923, 6.206, 9.585]], "O": [[10.637, 2.51, 7.088], [5.94, 7.564, 3.475], [8.403, 2.029, 10.586], [1.164, 8.066, 9.262], [8.495, 0.083, 2.544], [3.645, 9.646, 2.775], [10.425, 7.251, 0.527], [4.08, 7.752, 8.916], [0.806, 10.276, 3.284], [1.016, 5.342, 9.338], [9.904, 8.396, 6.345], [9.473, 0.498, 5.532], [2.202, 4.127, 1.156], [9.433, 10.367, 10.825], [3.682, 10.403, 10.509], [6.343, 4.497, 4.649], [2.97, 7.201, 0.494], [3.623, 5.188, 9.258], [3.893, 2.604, 3.622], [8.28, 10.762, 8.158], [6.674, 5.269, 8.336], [9.086, 3.661, 4.734], [10.404, 4.798, 2.293], [1.009, 9.848, 0.534], [10.586, 2.092, 1.961], [7.311, 9.344, 5.075], [0.546, 10.872, 8.527], [6.101, 7.425, 10.805], [8.687, 4.71, 10.32], [9.353, 8.197, 9.138], [3.18, 5.235, 4.093], [5.499, 1.499, 1.128], [8.176, 2.623, 7.927], [2.394, 1.379, 1.281], [9.872, 5.519, 7.565], [1.252, 3.126, 3.935], [2.545, 1.67, 6.047], [10.858, 5.921, 4.767], [7.997, 6.456, 5.448], [9.469, 8.416, 3.553], [1.705, 7.464, 2.98], [5.131, 0.684, 7.884], [3.999, 9.531, 5.569], [7.248, 1.705, 5.654], [1.067, 10.131, 5.884], [2.104, 4.501, 6.459], [2.042, 7.693, 6.269], [5.766, 0.566, 3.683], [6.438, 10.283, 10.399], [7.59, 3.432, 2.173], [8.068, 6.262, 2.72], [5.069, 5.313, 1.93], [5.886, 3.166, 9.987], [3.159, 2.046, 9.147], [4.567, 3.265, 6.449], [4.849, 6.308, 6.255], [0.496, 2.303, 10.123]], "Zn": [[6.679, 5.504, 6.478], [2.352, 8.812, 1.453], [8.535, 9.762, 6.577], [7.968, 9.413, 9.615], [5.01, 5.901, 4.222], [1.888, 6.118, 5.232], [7.817, 0.356, 4.278], [5.422, 6.187, 9.49], [6.919, 1.115, 7.528], [0.808, 0.992, 6.556], [0.471, 4.295, 7.504], [6.452, 6.756, 1.625], [10.346, 9.84, 4.625], [3.893, 4.904, 7.329], [4.854, 8.875, 10.459]]}}, "run_times": ["melt and quench on the learned potential PET-MAD-S 1.6 (with VASP's single points, to correct its pressure), 6 runs (100 atoms): 1,765 to 3,458 s each on 16 vCPUs (AMD EPYC, Intel Xeon).", "r²SCAN+rVV10 relaxation in VASP, 6 runs (100 atoms): 683 to 7,966 s each on 16 vCPUs (AMD EPYC, Intel Xeon).", "r²SCAN response to a field in VASP, 4 runs (100 atoms): 2,032 to 4,636 s each on 16 vCPUs (AMD EPYC, Intel Xeon).", "r²SCAN+rVV10 force constants in VASP, 4 runs (100 atoms): 1,618 to 1,963 s each on 16 vCPUs (AMD EPYC, Intel Xeon).", "r²SCAN+rVV10 elastic constants in VASP, with no result: 2,984 s on 16 vCPUs (Intel Xeon).", "HSE06 levels in VASP, 4 runs (100 atoms): 414 to 611 s each on 16 vCPUs (AMD EPYC).", "r²SCAN optical spectrum in VASP, 4 runs (100 atoms): 1,580 to 3,393 s each on 16 vCPUs (AMD EPYC, Intel Xeon).", "r²SCAN+rVV10 elastic constants in VASP, 5 runs (100 atoms): 2,045 to 3,756 s each on 16 vCPUs (AMD EPYC)."]}